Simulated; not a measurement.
{"formula": "La8GaGe5", "space_group": "I-4", "property": "magnetic moments under pressure", "method": {"name": "r²SCAN, from cells of slightly less and more volume with the shape and atoms relaxed, at 0 K", "program": "dft", "known_error": "In our tests of r²SCAN on three strongly magnetic metals, the net moment's fall with pressure was within 12% of the measured one in two of them, but three times too small in YFe₂, and in 29 crystals whose d ln m/d ln V was 1 or more, another meta-GGA found no magnetic order in half, and typically differed by a factor of two in the rest."}, "caution": "The crystal's structure or ground state is in some doubt; see the notes after the results.", "values": {"log_moment_slope_with_log_volume": null, "hydrostatic_bulk_modulus_GPa": 50.2}, "structure": {"cell": {"a": 9.385, "c": 9.418}, "sites": [["La", "8g", 0.0666, 0.32, 0.9418], ["La", "8g", 0.0689, 0.1849, 0.3104], ["Ga", "2a", 0, 0, 0], ["Ge", "2c", 0, 0.5, 0.25], ["Ge", "8g", 0.1255, 0.2492, 0.6262]], "relaxed_in": "r²SCAN", "starting_structure": "a calculated one from the Alexandria database"}, "ground_state": {"method": "r²SCAN", "program": "dft", "energy_above_hull_meV_per_atom": 28, "magnetic_order": "ferromagnetic", "kind_of_order_is_decided_in_this_method": false}, "notes_on_the_results": {"notes": ["With 2% less and more volume (steps of 0.02 in ln V), and the shape and atoms relaxed, in the same magnetic order, the pressure changes by +1.05 and −0.96 GPa, which is a bulk modulus of 50.2 GPa. Each 1% of volume changes a by 0.34% and c by 0.33%.", "The moments are too weak for a slope, at 0.044 μB per atom. From the squeezed cell to the stretched one, the integral of the spin density's size is 0.036, 0.044 and 0.050 μB per atom.", "The remaining notes are on the crystal's structure and ground state.", "The magnetic order is undecided, since no order with opposed spins was tried. DFT often gives a metal weak moments that the real one lacks, so this one's may not be real."]}, "run_times": {"this_property": ["r²SCAN relaxation in a fixed cell, 5 runs (14 atoms, 6×6×6 k-mesh, spin-polarised): from 72 s (1 step) to 2.5 min (4 steps) on 16 vCPUs (AMD EPYC), summing to 9.6 min."]}}